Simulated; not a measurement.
{"formula": "NiPt3", "space_group": "Imm2", "property": "relaxed structure and formation energy", "method": {"name": "r²SCAN", "program": "dft", "known_error": "On magnetic metals in our tests, it missed measured formation enthalpies by 0.08 eV per atom and volumes by 2% on average. Its competing phases and elements may have used any of our builds. Put on one zero, their energies agreed within 0.13 meV per atom in nine of ten, but about one magnetic run in fifty ended in another state."}, "notes": ["A learned potential took the relaxation's first steps, and DFT finished it. No distortion of lower symmetry was looked for, except any that an order of spins or orbitals brings, so the crystal may be unstable against one.", "The values with spin–orbit coupling rest on a further run, with no atom moved and the spins started along c. All the others leave it out.", "The hull is built from a list of measured and predicted phases of these elements, in the same method. Most of those were relaxed by a learned potential and then loosely by DFT, which in a few left the potential's cell as it was.", "In our tests the cohesive energies of 22 transition metals missed by 0.4 eV per atom on average, and a compound carries its elements' errors in proportion.", "The states at the Fermi level are averaged over about 0.1 eV.", "A label such as Pt1 counts that element's sites, in the structure's order.", "The formation energy is relative to ferromagnetic fcc Ni and fcc Pt.", "r²SCAN can give a metal moments that are too large, or that the real one lacks, and can choose the wrong order."], "structure": {"cell": {"a": 2.719, "b": 9.105, "c": 4.687}, "sites": [["Ni", "2a", 0, 0, 0], ["Pt", "2b", 0, 0.5, 0.0098], ["Pt", "4d", 0, 0.2542, 0.6702]], "relaxed_in": "r²SCAN", "before_relaxation": {"source": "a calculated one from the Alexandria database", "space_group": "Imm2", "cell": {"a": 2.741, "b": 9.136, "c": 4.726}, "sites": [["Ni", "2a", 0, 0, 0], ["Pt", "2b", 0, 0.5, 0.0061], ["Pt", "4d", 0, 0.2561, 0.6581]]}}, "values": {"formation_energy_eV_per_atom": -0.025, "energy_above_hull_meV_per_atom": 76, "cohesive_energy_eV_per_atom": 5.45, "band_gap_eV": 0.0, "states_at_fermi_level_per_eV_per_atom": 0.95, "unenhanced_sommerfeld_coefficient_mJ_per_K2_per_mol_of_atoms": 2.24, "density_g_per_cm3": 18.43, "volume_Å3_per_atom": 14.5, "magnetic_order": "ferromagnetic", "kind_of_order_is_decided_in_this_method": true, "net_moment_μB_per_formula_unit": 1.86, "formation_energy_with_spin_orbit_eV_per_atom": -0.017, "band_gap_with_spin_orbit_eV": 0.0, "states_at_fermi_level_with_spin_orbit_per_eV_per_atom": 0.96, "dimensions_of_bonding": 3, "is_polar": true, "nearest_neighbours_Å": {"Ni–Pt": 2.67, "Pt–Pt": 2.71}, "neighbours": {"Ni": "10 Pt at 2.67 to 2.78 Å and 2 Ni at 2.72 Å [anticuboctahedron]", "Pt1": "4 Ni (2 at 2.67 and 2 at 2.75 Å) and 8 Pt (2 at 2.72, 2 at 2.75 and 4 at 2.79 Å) [anticuboctahedron]", "Pt2": "9 Pt at 2.71 to 2.79 Å and 3 Ni (2 at 2.74 and 1 at 2.78 Å) [anticuboctahedron]"}, "lowest_mixture_of_other_formulas": [{"formula": "Ni2Pt7", "space_group": "P-31m", "share_of_atoms": 0.75, "formation_energy_eV_per_atom": -0.093, "structure_is_from": "Alexandria"}, {"formula": "NiPt2", "space_group": "I4/mmm", "share_of_atoms": 0.25, "formation_energy_eV_per_atom": -0.125, "structure_is_from": "Alexandria"}], "energy_above_that_mixture_meV_per_atom": 76}, "notes_on_the_results": {"notes": ["Another structure of this formula, one built by analogy with a form of CoPt₃, in space group R-3m, lies 73 meV per atom below the crystal. That structure has a formation energy of −0.098 eV per atom and 14.4 Å³ per atom, and is listed with 4 atoms in its primitive cell. On its own mesh of k-points, that structure's gap is zero in r²SCAN."]}, "run_times": {"relaxation_and_ground_state": ["The learned potential PET-OMat, first guess at the structure, which DFT may not use (4 atoms): 9 s on 4 vCPUs (AMD EPYC).", "r²SCAN single point, 7 runs: from 9 s (4 atoms, 960 k-points, light settings) to 26 s (8 atoms, 480 k-points, spin-polarised, light settings) on 4 vCPUs (AMD EPYC), summing to 2.0 min.", "r²SCAN single point, 8 runs (spin-polarised): from 15 s (16 atoms, 240 k-points, light settings) to 51 s (16 atoms, 256 k-points, light settings) on 16 vCPUs (AMD EPYC), summing to 3.7 min.", "r²SCAN relaxation, 5 runs (spin-polarised): from 21 s (8 atoms, 324 k-points, 6 steps) to 61 s (4 atoms, 3,645 k-points, 6 steps) on 16 vCPUs, summing to 2.7 min.", "r²SCAN single point with band energies (4 atoms, 3,645 k-points, bands at 588 k-points, spin-polarised): 40 s on 16 vCPUs (AMD EPYC).", "r²SCAN single point with density of states (4 atoms, 3,087 k-points, spin-polarised): 30 s on 16 vCPUs (AMD EPYC).", "r²SCAN+SOC single point with density of states (4 atoms, 3,087 k-points): 95 s on 16 vCPUs (AMD EPYC).", "Together these used 2.6 vCPU-hours."]}}